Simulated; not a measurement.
{"formula": "Al4(P2S6)3", "space_group": "C2", "property": "vacancy", "of": {"defect": "S vacancy", "site": ["S", "4c", 0.0773, 0.0158, 0.7556], "charge": 0}, "method": {"name": "r²SCAN+rVV10 supercell, relaxed in a fixed cell", "program": "dft", "known_error": "In 25 pure metals the vacancy's energy was 0.3 eV from the measured one on average and up to 1.1 eV off, and five vacancies other than O's in compounds with a gap were 0.2 to 1.1 eV too low; no alloy or metallic compound was checked, and of magnetic compounds only two oxides, whose O vacancies were 0.3 and 0.9 eV too high."}, "notes": ["It is in a supercell of 84 atoms that repeats every 10.2 Å.", "In the compound the chemical potential of S is at most its element's, and wherever it is lower, the vacancy costs less by as much.", "Only the neutral defect was calculated, though in a crystal with a gap a charged one may cost less.", "An element's sites are numbered in the order in which the structure lists them.", "The remaining notes are on the crystal's structure and ground state.", "The gap in r²SCAN+rVV10 is typically 20 to 30% too narrow, by our tests."], "values": {"formation_energy_with_its_atom_put_in_its_element_eV": 1.01, "the_same_with_no_atom_moved_eV": 1.65, "element_as": "orthorhombic S₈ (space group Fddd)", "change_of_net_moment_muB": 0.0}, "structure": {"cell": {"a": 17.579, "b": 10.152, "c": 6.72, "beta": 106.93}, "sites": [["Al", "2a", 0, 0, 0], ["Al", "2a", 0, 0.3489, 0], ["Al", "4c", 0.1741, 0.5222, 0.0011], ["P", "4c", 0.015, 0.6827, 0.1686], ["P", "4c", 0.1462, 0.1757, 0.8327], ["P", "4c", 0.1881, 0.1874, 0.1693], ["S", "4c", 0.08, 0.8466, 0.2535], ["S", "4c", 0.0773, 0.0158, 0.7556], ["S", "4c", 0.0784, 0.1773, 0.2327], ["S", "4c", 0.0853, 0.5127, 0.2326], ["S", "4c", 0.087, 0.6712, 0.7557], ["S", "4c", 0.0859, 0.3555, 0.7675], ["S", "4c", 0.246, 0.3584, 0.2469], ["S", "4c", 0.2467, 0.1782, 0.7478], ["S", "4c", 0.2485, 0.5214, 0.7483]], "relaxed_in": "r²SCAN+rVV10", "starting_structure": "a calculated one from the Materials Project"}, "ground_state": {"method": "r²SCAN+rVV10", "program": "dft", "energy_above_hull_meV_per_atom": 0, "magnetic_order": "none"}, "notes_on_the_results": {"notes": ["Of the sites that DFT relaxed, the cheapest is S2.", "Relaxing moves the nearest atom, P, by 0.25 Å inwards.", "The crystal's gap in r²SCAN+rVV10 is 2.55 eV, and the vacancy leaves no level deep in it, and no free electrons or holes. Its filled levels lie up to about 0.2 eV above the valence band, so any electrons that it frees lie there or lower.", "A learned potential (PET-OMat) gave DFT its first guesses, and found no other low minimum by pushing the atoms around this vacancy. From the undistorted crystal, DFT reached the same energy. Also relaxed: S7, 0.01 eV higher (its largest move is Al's 0.39 Å); S5, 0.05 eV higher (its largest move is Al's 0.37 Å); S1, 0.10 eV higher (its largest move is Al's 0.43 Å); S9, 0.14 eV higher; S8, 0.19 eV higher; S4, 0.84 eV higher; S6, 0.87 eV higher; S3, 0.94 eV higher."]}, "run_times": {"this_property": ["The learned potential PET-OMat, relaxations of a supercell with a vacancy (83 atoms, 9 defect positions): 62 s on 16 vCPUs (AMD EPYC).", "r²SCAN+rVV10 relaxation in a fixed cell, 19 runs (4 k-points): from 22 s (83 atoms, 5 steps) to 39 s (83 atoms, 8 steps) on 16 vCPUs (AMD EPYC), summing to 9.3 min.", "r²SCAN+rVV10 single point, 51 runs: from 11 s (28 atoms, 36 k-points) to 42 s (83 atoms, 4 k-points, spin-polarised) on 16 vCPUs (AMD EPYC), summing to 22 min.", "r²SCAN+rVV10 single point (28 atoms, 12 k-points): 15 s on 4 vCPUs (Intel Xeon).", "Together these used 8.6 vCPU-hours.", "Its runs, timed or not, include those on the perfect crystal, but not any shared ones behind its element's energy."]}}